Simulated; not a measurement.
{"step": "Cu(iPr-amd)* → Cu* + iPr-amd*", "covered_by": "iPr-amd*, 1 in the cell, or 0.5 a nm²", "abbreviations": {"iPr-amd": "N,N'-diisopropylacetamidinate, C8H17N2"}, "face": "θ-CuAl₂(001)", "about": "Part of a network of reactions for the thermal atomic layer deposition of CuAl2 on itself. The slab was cut from the crystal at rev-vdW-DF2's lattice (a = 6.044, c = 4.870 Å), and is 7.1 Å thick, with its lowest 55% of atoms held and Al outermost. In rev-vdW-DF2 it had the lowest surface energy of 29 endings of 9 low-index faces that aren't polar, each in its smallest cell, at chemical potentials midway between those of the film's equilibria with its two neighbouring solids. In rev-vdW-DF2's tests of this slab with Cl, CO and an adatom, a finer k-mesh than the energies' moved an energy of adsorption by up to 0.07 eV (5.8%), a wider cell (where the site was the same) by 0.02 eV (1.8%), and more held layers by 0.10 eV (8.0%), where the percentages are of those energies' mean size. The film is taken to be this form of the crystal, though it may grow in another, or be amorphous.", "method": "Plane-wave PAW DFT in our DFT code. rev-vdW-DF2 made the structures and vibrations, from starts that learned potentials proposed, and r²SCAN+rVV10, optB88-vdW and RPBE are single points on those structures. optB88-vdW is close kin to rev-vdW-DF2, so their agreement shows little. RPBE has no dispersion, so it binds large fragments too weakly, to the slab and to each other. A star marks what is adsorbed. Energies are electronic, with no zero-point energy unless they say so. PET-MAD ran with D3 dispersion. The slab is Al80Cu30, with its lowest 60 atoms held, in a cell of 1.83 nm² by 25 Å, with a dipole correction. Its k-mesh is 2×2 shifted for structures and 3×3 for energies, which are extrapolated from a Gaussian smearing of 0.2 eV. Each energy had a search for lower electronic states. rev-vdW-DF2's also tested for a magnet, and the other methods have spin only where it found one. In a bond or a structure the slab's atoms are marked (s) and the layer's (l), and z is from the slab's highest atom under the layer alone. Atoms count as bonded within 1.22 times the sum of their covalent radii plus 0.1 Å, and hollows of different stacking aren't told apart. Wavenumbers are with the slab held still, so by the reduced mass the stretch of a bond to one of its atoms is too low, by up to about half where that atom is much the lighter. The layer is held still too, so the stretch of a heavy atom's bond to one of its light atoms can be several times too low. The layer's copies are spectators, and whatever the equation names is added to them. Every structure has that same count, which stay whole on the slab but are arranged anew, and its energy is taken against the layer alone, as its own search arranged it, which needn't be the lowest way. What is added can squeeze the spectators into the rest of a small cell, which can cost more than on a wide face at this coverage. Only a metal atom that is added, bare or in a complex, may bond to spectators, and not if one of its ligands is their like. Any other bond to one counts as another species, and so as another step. Whether such a layer would form, or last at a process's temperature, isn't tested here. Each reactant and product is at its lowest found, in a cell of its own with the whole layer. But Cu(iPr-amd)* was sought by landing the free molecule, so a lower form may lie behind a barrier. A path may pass through such a form, and the values still count from the given one.", "the_layer_alone_in_rev-vdW-DF2": {"copies_by_their_bonds": {"N to 1 Al (×2)": 1}}, "search": "The learned potential PET-MAD began 32 scans, tried tops in 80 further arrangements of the spectators, and refined the lowest. DFT tried 4 of its lowest paths, and a lower one may exist. Moves between sites, of the spectators too, are taken to be faster than the step.", "known_errors": ["Against 15 barriers of small molecules on Ru, Rh, Ir and NiAl, derived from measurements (three are those of functionals that match molecular beams, one of them RPBE), the mean absolute error was 0.41 eV (46% of the mean size) in rev-vdW-DF2, 0.50 (55%) in r²SCAN+rVV10, 0.35 (39%) in optB88-vdW and 0.16 (18%) in RPBE. On average rev-vdW-DF2 put the 7 from the gas 0.56 eV (77%) too low, the 5 splittings on the surface 0.29 eV (31%) too low and the 3 recombinations 0.28 eV (22%) too high. In rev-vdW-DF2, 29 differences between them of over 0.2 eV (0.87 on average) were 58% off, and 86% had the right sign. So rev-vdW-DF2 missed our pass mark (0.2 eV and 25%, with differences under 50% off and 85% right in sign). RPBE met it. Trends between faces are barely tested. No measured case had a halogen, a precursor or a large ligand, or was on Mo or a silicide.", "In all 26 whole reactions that were checked against tabulated enthalpies (of metal halides, carbonyls and RuO₄), all four methods put the way from the gaseous precursor to the film too far uphill, by a mean 1.6 to 1.9 eV a molecule (47% to 57% of the mean size). Their spread doesn't show this error, and how it's shared among the steps is unknown.", "That check is of clean faces. Among spectators only two values were checked, water's binding among O on Ru and CO's barrier to burning among O on Rh (with 0.44 of a layer, against the measured 0.5), and the mean absolute error was 0.18 eV (20% of the mean size) in rev-vdW-DF2, 0.33 (37%) in r²SCAN+rVV10, 0.18 (21%) in optB88-vdW and 0.27 (30%) in RPBE. These are too few for a pass.", "A lower arrangement may exist. A fragment that is no step's reactant has seldom had such a start.", "Of 161 random states and tops on covered faces, a search twice as long from another seed found one lower by over 0.1 eV for 29 (18%), by 1.12 eV at most, and only a higher one for 25. It found one for 1 of the 2 that had none.", "In 14 random cases with no spin in the narrower cells, VASP's r²SCAN+rVV10 gave the saddles' heights over their two ends within 0.008 eV of this program's on average (1.0% of their mean size), and 0.04 eV at worst."], "outcome": "On the lowest proposed path DFT found no saddle, and its start relaxed straight to the products. The top is no stationary point: DFT relaxed it with its reacting coordinates held where PET-MAD's path was highest, and with springs on any other bond within the adsorbate that was about to part.", "top_above_the_reactants_eV": {"covered": {"optB88-vdW": 0.31, "RPBE": 0.52}, "clean": {"rev-vdW-DF2": 0.62, "r²SCAN+rVV10": 0.74, "optB88-vdW": 0.57, "RPBE": 0.77}}, "top_above_the_free_molecule_eV": {"covered": {"rev-vdW-DF2": -3.89, "r²SCAN+rVV10": -4.21, "optB88-vdW": -4.14, "RPBE": -2.13, "range": "2.08 eV, 58% of their mean size (0.32 eV without RPBE)", "signs": "agree"}, "clean": {"rev-vdW-DF2": -3.7, "r²SCAN+rVV10": -3.94, "optB88-vdW": -3.86, "RPBE": -2.1}}, "entrance": "PET-MAD pressed the molecule through the layer onto the slab and lifted it off in several ways, and DFT relaxed only the highest point of the lowest one or two, with the height of its centre held and springs that keep its bonds from stretching far, which can raise it. A point whose layer then moved by over 0.8 Å is passed over, so the easiest way in may be lower. It lay 3.0 Å from the slab, and at -0.50 eV against the free molecule in rev-vdW-DF2. So no clear barrier over the gas was seen, but the potential may hide one further in. The layer moved by up to 0.4 Å in that relaxation, so a point further in may lie higher.", "rates": {"about": "By transition-state theory, at kT/h over the highest in free energy of the top and the two sides, with no tunnelling, diffusion or count of equivalent paths. Where two fragments meet, a constant is per site, and is to be multiplied by both coverages. The adsorbate's atoms vibrate harmonically on a rigid slab, with imaginary modes and those under 50 cm⁻¹ raised to that, which understates the entropy of what is loosely bound. They leave out the layer's own vibrations and the entropy of its arrangements. The products apart have no energy here, so no rise to them is counted.", "°C": [200, 300, 400], "forward": {"rev-vdW-DF2_zero_point_change_to_the_top_eV": 0.01, "rev-vdW-DF2_prefactor_over_the_top_at_300_°C_per_s": "8.4e+11", "log10_rate_constant_per_s": {"rev-vdW-DF2": [7.7, 8.4, 9.0], "r²SCAN+rVV10": [7.7, 8.5, 9.0], "optB88-vdW": [8.5, 9.1, 9.5], "RPBE": [6.3, 7.3, 8.0], "range": [2.2, 1.8, 1.5], "range_without_RPBE": [0.8, 0.7, 0.5]}}, "from_the_gas": {"about": "Of an ideal gas that is trapped at every collision, and then either leaves or takes this step, on 15 sites a nm². It assumes a free way to where the path begins, which may be a ready hole in the layer, so the real chance may be orders of magnitude lower.", "collisions_per_site_and_s_at_10_Pa": [5600.0, 5100.0, 4700.0], "log10_chance_per_collision_if_the_way_in_is_free": {"rev-vdW-DF2": [0.0, 0.0, 0.0], "r²SCAN+rVV10": [0.0, 0.0, 0.0], "optB88-vdW": [0.0, 0.0, 0.0], "RPBE": [0.0, 0.0, 0.0], "range": [0.0, 0.0, 0.0], "range_without_RPBE": [0.0, 0.0, 0.0]}}}, "in_rev-vdW-DF2": {"apart": {"Cu(iPr-amd)*": "Cu to 4 Al and 1 Cu; N to 1 Al"}, "along_the_path": {"top": {"eV_against_the_top_on_the_structures_mesh": 0.0, "parting_Cu1–N18_Å": 2.62, "bonded": "Cu to 5 Al and 2 Cu; N to 1 Al (×2)"}, "after": {"eV_against_the_top_on_the_structures_mesh": -0.06, "parting_Cu1–N18_Å": 3.06, "bonded": "Cu to 5 Al and 2 Cu; N to 1 Al (×2)"}}, "at_the_top": {"bonds_to_the_slab_Å": {"Cu1–Al(s)": [2.37, 2.39, 2.44, 2.55, 2.86], "Cu1–Cu(s)": [2.4, 2.58], "N7–Al(s)": [1.96], "N18–Al(s)": [1.96]}, "own_bonds_Å": {"C2–C6": 1.51, "C6–N7": 1.34, "N7–C8": 1.49, "C8–C10": 1.53, "C8–C14": 1.53, "C6–N18": 1.35, "N18–C19": 1.49, "C19–C21": 1.53, "C19–C25": 1.53}, "bader_charge_e": "not given, as its basins were doubtful", "work_function_eV": {"the_layer_alone": 3.4, "with_it": 2.93}, "wavenumbers_cm-1": "44 50 66 74 95 96 115 138 144 159 160 165 174 196 214 218 225 243 277 313 320 383 406 413 428 472 562 574 703 768 801 861 899 902 914 927 929 988 1005 1026 1111 1115 1118 1120 1149 1166 1302 1304 1317 1340 1344 1350 1354 1367 1369 1408 1425 1426 1429 1435 1439 1442 1444 1446 1457 1465 1476 2836 2855 2934 2934 2938 2939 2963 2996 2997 3000 3001 3005 3006 3020 3023 3070 3110", "to_the_nearest_spectators_Å": ["H5–H(l) 2.32"], "structure_Å": "Cu1 0.00 0.00 -0.13; C2 1.48 0.39 4.23; H3 1.12 -0.49 4.76; H4 2.39 0.73 4.72; H5 0.73 1.19 4.34; C6 1.70 0.10 2.76; N7 2.60 0.81 2.06; C8 3.66 1.64 2.70; H9 4.24 2.01 1.83; C10 4.67 0.81 3.51; H11 5.55 1.43 3.74; H12 4.28 0.43 4.46; H13 5.01 -0.05 2.91; C14 3.17 2.91 3.39; H15 2.47 3.45 2.73; H16 2.67 2.74 4.35; H17 4.03 3.58 3.57; N18 0.97 -0.85 2.15; C19 -0.16 -1.59 2.78; H20 -0.64 -2.09 1.91; C21 0.31 -2.73 3.69; H22 1.05 -3.36 3.17; H23 0.76 -2.39 4.64; H24 -0.55 -3.37 3.94; C25 -1.26 -0.72 3.40; H26 -1.47 0.14 2.75; H27 -2.19 -1.32 3.46; H28 -1.03 -0.37 4.41; Al(s) -0.50 -0.06 -2.63; Cu(s) 0.90 1.87 -1.35; Cu(s) -0.33 -2.31 -1.23; Al(s) -2.27 -0.83 -0.40; Al(s) 2.69 0.94 0.10; Al(s) 1.55 -1.70 0.47; Al(s) -1.47 1.87 -0.36; H(l) -0.38 3.09 3.60"}}, "notes_on_the_results": {"doubts": ["The top, with the layer, moves an atom of the slab by about 1.49 Å, so it doesn't simply lie on the face as that was cut."]}, "run_times": ["a search for a fragment's layers with the learned potential PET-MAD (245 atoms): 4,345 s on 16 vCPUs (AMD EPYC).", "anneals by molecular dynamics, and relaxations with a learned potential, and not DFT (137 atoms): 123 s on one shared H100.", "relaxations with a learned potential, and not DFT (137 atoms): 2 s on one shared H100.", "rev-vdW-DF2 relaxation of a slab in our DFT code, 6 runs (137 atoms): 148 to 344 s each on 16 vCPUs (AMD EPYC).", "rev-vdW-DF2 single point on a slab in our DFT code, with a search for lower electronic states, 4 runs (137 to 165 atoms): 72 to 489 s each on 16 vCPUs (AMD EPYC, Intel Xeon).", "a search for a fragment's poses with the learned potential PET-MAD (138 atoms): 2,123 s on 16 vCPUs (Intel Xeon).", "a search for a step's saddles with the learned potential PET-MAD, 2 runs (138 to 165 atoms): 2,703 to 5,482 s each on 16 vCPUs (AMD EPYC, Intel Xeon).", "a search for a fragment's poses among spectators with the learned potential PET-MAD (165 atoms): 2,116 s on 16 vCPUs (Intel Xeon).", "rev-vdW-DF2 search for a saddle and its ends in our DFT code, with the learned potential PET-MAD choosing the steps (165 atoms): 1,492 s on 16 vCPUs (AMD EPYC).", "r²SCAN+rVV10 single point on a slab in our DFT code, with a search for lower electronic states, 2 runs (137 to 165 atoms): 218 to 404 s each on 16 vCPUs (AMD EPYC, Intel Xeon).", "optB88-vdW single point on a slab in our DFT code, with a search for lower electronic states, 2 runs (137 to 165 atoms): 117 to 171 s each on 16 vCPUs (AMD EPYC, Intel Xeon).", "RPBE single point on a slab in our DFT code, with a search for lower electronic states, 2 runs (137 to 165 atoms): 98 to 110 s each on 16 vCPUs (AMD EPYC, Intel Xeon).", "rev-vdW-DF2 force constants of an adsorbate by finite differences in our DFT code, 5 runs (165 atoms): 877 to 1,867 s each on 16 vCPUs (AMD EPYC, Intel Xeon)."]}